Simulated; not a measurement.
{"what": "The passage of one Au atom through monolayer 1H-WS₂ with one W vacancy.", "series": ["Metals through monolayer 1H-WS₂ with one W vacancy (the metal changes)", "Au through openings in monolayer 1H-WS₂ (the opening changes)", "Au through sheets with one metal vacancy (the sheet changes)"], "method": "Plane-wave PAW DFT in our DFT code, with a smooth cutoff about 420 eV, Gaussian smearing of 0.01 eV, a dipole correction and a search for lower electronic states at each minimum and top. Structures, and every value that names no other method, are from r²SCAN+rVV10 on Γ alone, at its own lattice constant. The values of HSE06+rVV10, rev-vdW-DF2, RPBE are single points at those structures, and not their own minima or saddles. HSE06's rVV10 has our DFT code's own fitted damping. RPBE has no dispersion. Each value under energies includes the change that r²SCAN+rVV10 gave on a Γ-centred 3×3 k-mesh. The periodic cell is neutral, with one guest, and the sheet free-standing, with no substrate, metal film or field. Energies are static, with no zero-point or thermal terms, and with collinear spin and no spin–orbit coupling.", "search": "The learned potential PET-MAD-S 1.6 proposed the structures: it dropped the atom on up to ten spots of each face (or of one, where they're alike) and put it at 16 random places in the sheet, all within 2.4 Å of the defect's middle. The minima and tops given here were then relaxed in r²SCAN+rVV10, with every atom free and the cell fixed, the tops by a climbing elastic band. The atom was also dropped into the widest channel, and straight over the potential's best landing, in r²SCAN+rVV10 itself. The path is the lowest over all those hops, which may be joined through copies by symmetry. Hops that looked far lower than the highest weren't climbed. No path was tried on which the atom stays behind in place of one of the sheet's, so a lower route may exist.", "lab_check": "The barriers are unchecked, as we found no measured one for a metal's passage through a known opening. Against related measurements, mostly on supported sheets or bulk crystals, r²SCAN+rVV10 missed two of our marks. Taking a top under the free atom's energy plus 0.3 eV as passable, it gave 4 of 5 reported outcomes (3 of them inferred with DFT's help), but not the only one that was blocked, Au at bilayer silica. For K on graphene it gave a binding 46% (0.46 eV) stronger, and a height just over 7% lower, than those on graphite, against marks of 25% and 7%. It met our marks on 6 bond lengths in graphene's holes (1.2% off on average; 4 are EXAFS fits of N-doped carbon powders) and on adatoms' sites and magnetism (5 of 6 right, but not Co's site).", "known_errors": "The search can miss a lower path or minimum. A second one, with other random starts and twice the effort, moved 5 of 58 random cases' barriers by over 0.1 eV: one down by 0.4 eV (53%), and four up by 8 to 14%. Another learned potential led DFT to a barrier over 0.1 eV lower in 2 of 27 (by 4 to 5%), and to such a deeper minimum in 1 of 28 (by 7% of its binding). Cells about twice as large moved 10 barriers by 0.05 eV on average (1.5% of their mean, but 45% of the smallest), and their binding energies by up to 7%, though the cases that depend most on the k-mesh weren't among them. In 4 cases VASP, on the same structures, differed by up to 0.02 eV in the barrier (at most 8%) and up to 0.13 eV in the binding energy (29% of that one).", "definitions": "A minimum counts if the guest has pulled none of the sheet's atoms from its place and lies within 3.2 Å of the defect's axis, or else only where no other was found. A landing is the lowest such one that an atom dropped from that side relaxed into, which can lie within the sheet, or at which the proposed paths stopped at over 2.1 Å from the middle on that side, if the way from there has the same top. A barrier is the path's top over that landing, so it leaves out the energy to get away again afterwards. The binding energy is the free atom's and the empty sheet's, less that of the deepest minimum that counts, which needn't lie on the path. A height is over the sheet's middle plane, as that lies about the atom. The solid metal is fcc Au.", "doubts": ["Some of these results are doubtful; see the notes after them."], "empty_sheet": {"cell": "W26S54", "unstrained_lattice_constant_A": 3.17, "faces_are_alike": true, "widest_straight_channel_radius_to_the_nuclei_A": 1.91, "cell_moment_muB": {"r²SCAN+rVV10": 0.0, "HSE06+rVV10": 0.0, "rev-vdW-DF2": 0.0, "RPBE": 0.0}, "highest_filled_and_lowest_empty_level_from_the_upper_vacuum_eV": {"r²SCAN+rVV10": [-5.85, -5.22], "HSE06+rVV10": [-6.18, -5.13]}, "about": "This is the lowest form that was found from starts near the plain cut. One whose atoms have hopped to other sites could be lower.", "largest_move_as_the_opening_relaxed_A": 0.09}, "free_atom_moment_muB": {"r²SCAN+rVV10": 1.0, "HSE06+rVV10": 1.0, "rev-vdW-DF2": 1.0, "RPBE": 1.0}, "outcome": "In r²SCAN+rVV10 the opening holds the atom 2.7 eV more tightly than the perfect sheet does, so getting away costs more than passing.", "energies": {"barrier_from_above_eV": {"r²SCAN+rVV10": 0.15, "HSE06+rVV10": 0.17, "rev-vdW-DF2": 0.21, "RPBE": 0.29}, "binding_energy_eV": {"r²SCAN+rVV10": 3.7, "HSE06+rVV10": 3.92, "rev-vdW-DF2": 3.21, "RPBE": 2.08}, "top_over_the_free_atom_eV": {"r²SCAN+rVV10": -3.55, "HSE06+rVV10": -3.75, "rev-vdW-DF2": -3.0, "RPBE": -1.79}, "deepest_minimum_over_the_solid_metal_eV": {"r²SCAN+rVV10": 0.12}, "top_over_the_solid_metal_eV": {"r²SCAN+rVV10": 0.27}, "deepest_minimum_over_an_adatom_on_the_perfect_sheet_eV": {"r²SCAN+rVV10": -2.73, "HSE06+rVV10": -3.19, "rev-vdW-DF2": -2.39, "RPBE": -1.83}, "top_over_an_adatom_on_the_perfect_sheet_eV": {"r²SCAN+rVV10": -2.58, "HSE06+rVV10": -3.02, "rev-vdW-DF2": -2.18, "RPBE": -1.54}}, "agreement": {"barrier_from_above": "The 4 functionals span 0.14 eV (93% of r²SCAN+rVV10's value), and agree on the sign.", "binding_energy": "The 4 functionals span 1.84 eV (50% of r²SCAN+rVV10's value), and agree on the sign.", "top_over_the_free_atom": "The 4 functionals span 1.96 eV (55% of r²SCAN+rVV10's value), and agree on the sign."}, "landing_from_above": {"height_A": 0.57, "nearest_neighbours_A": {"S": [2.36, 2.39, 2.39], "W": [3.02, 3.02]}, "guest_hirshfeld_moment_muB": 0.08, "guest_bader_charge_e": 0.19, "largest_move_of_a_sheet_atom_A": 0.5, "cell_moment_muB": {"r²SCAN+rVV10": 1.0, "HSE06+rVV10": 1.0, "rev-vdW-DF2": 1.0, "RPBE": 1.0}, "highest_filled_and_lowest_empty_level_from_the_upper_vacuum_eV": {"r²SCAN+rVV10": [-5.33, -4.85], "HSE06+rVV10": [-5.61, -4.72]}}, "top_of_the_path": {"height_A": -0.0, "nearest_neighbours_A": {"S": [2.34, 2.35, 2.41, 2.42], "W": [2.82, 2.83]}, "guest_hirshfeld_moment_muB": 0.13, "guest_bader_charge_e": 0.31, "largest_move_of_a_sheet_atom_A": 0.12, "cell_moment_muB": {"r²SCAN+rVV10": 1.0, "HSE06+rVV10": 1.0, "rev-vdW-DF2": 1.0, "RPBE": 1.0}, "highest_filled_and_lowest_empty_level_from_the_upper_vacuum_eV": {"r²SCAN+rVV10": [-5.18, -4.91], "HSE06+rVV10": [-5.44, -4.73]}, "energy_of_bending_the_sheet_alone_eV": 0.55}, "path": {"about": "From above to below, in r²SCAN+rVV10, without the finer mesh. Energies count from the landing from above, and the images' include the smearing's entropy.", "steps": [{"minimum_eV": 0.0, "height_A": 0.57, "nearest_neighbours_A": {"S": [2.36, 2.39, 2.39], "W": [3.02, 3.02]}}, {"hop": "climbed", "top_eV": 0.2, "images_height_A": [0.57, 0.26, -0.0, -0.25, -0.57], "images_eV": [0.0, 0.12, 0.2, 0.11, 0.0], "images_cell_moment_muB": [1.0, 1.0, 1.0, 1.0, 1.0]}, {"minimum_eV": 0.0, "height_A": -0.57, "nearest_neighbours_A": {"S": [2.36, 2.39, 2.39], "W": [3.02, 3.02]}}], "crosses_this_far_from_the_axis_A": 0.6, "higher_paths_tops_eV": [0.23]}, "structures": {"about": "Cartesian positions in Å, from r²SCAN+rVV10, of the guest and of 24 of the sheet's atoms about its way.", "cell": [[14.265, 8.236, 0.0], [-14.265, 8.236, 0.0], [0.0, 0.0, 17.0]], "empty": ["W 3.18 -0.07 0.00", "S -3.12 1.80 1.54", "S -3.12 1.80 -1.54", "S 1.66 -0.96 1.56", "S 1.66 -0.96 -1.56", "W -1.53 2.79 0.00", "S 0.00 1.92 1.56", "S 0.00 1.91 -1.56", "W 1.53 2.79 0.00", "S 3.12 1.80 1.54", "S 3.12 1.80 -1.54", "W -1.65 -2.72 0.00", "S 0.00 -3.61 1.54", "S 0.00 -3.61 -1.54", "W 1.65 -2.72 0.00", "S 3.21 -3.69 1.56", "S 3.21 -3.69 -1.56", "S -3.21 -3.69 1.56", "S -3.21 -3.69 -1.56", "S -4.80 -0.94 1.56", "S -4.80 -0.94 -1.56", "W -3.18 -0.07 0.00", "S -1.66 -0.96 1.56", "S -1.66 -0.96 -1.56"], "landing_from_above": ["Au 0.26 -0.15 0.63", "W 3.23 -0.08 0.10", "S -3.18 1.84 1.49", "S -3.17 1.83 -1.61", "S 2.00 -1.15 1.87", "S 1.74 -1.00 -1.49", "W -1.62 2.82 -0.06", "S -0.05 2.01 1.60", "S -0.01 1.97 -1.58", "W 1.53 2.81 0.00", "S 3.13 1.84 1.58", "S 3.12 1.77 -1.49", "W -1.67 -2.73 0.00", "S -0.02 -3.63 1.58", "S 0.02 -3.58 -1.49", "W 1.69 -2.76 0.10", "S 3.27 -3.76 1.60", "S 3.20 -3.68 -1.52", "S -3.22 -3.68 1.56", "S -3.20 -3.69 -1.57", "S -4.81 -0.92 1.54", "S -4.82 -0.94 -1.61", "W -3.25 -0.01 -0.06", "S -1.77 -0.96 1.61", "S -1.71 -0.97 -1.58"], "top_of_the_path": ["Au 0.00 -0.56 -0.01", "W 3.28 0.00 0.02", "S -3.16 1.83 1.54", "S -3.16 1.84 -1.56", "S 1.74 -0.96 1.60", "S 1.71 -0.97 -1.56", "W -1.57 2.82 0.00", "S -0.01 1.95 1.57", "S 0.00 1.95 -1.56", "W 1.58 2.81 0.01", "S 3.16 1.84 1.56", "S 3.16 1.84 -1.54", "W -1.68 -2.82 0.00", "S 0.00 -3.66 1.54", "S 0.00 -3.67 -1.55", "W 1.68 -2.82 -0.01", "S 3.22 -3.70 1.59", "S 3.23 -3.71 -1.58", "S -3.23 -3.71 1.57", "S -3.22 -3.70 -1.59", "S -4.80 -0.94 1.58", "S -4.82 -0.94 -1.59", "W -3.28 -0.01 -0.02", "S -1.70 -0.97 1.55", "S -1.76 -0.97 -1.62"]}, "notes_on_the_results": {"doubts": ["The finer k-mesh moved r²SCAN+rVV10's barrier from 0.20 to 0.15 eV, so it probably depends on the cell's size too."]}, "run_times": ["relaxation with r²SCAN+rVV10 in our DFT code (3 atoms): 5 s on 8 vCPUs (AMD EPYC).", "starting structures, relaxed by the learned potential PET-MAD-S 1.6 (80 atoms): 46 s on 4 vCPUs (AMD EPYC).", "r²SCAN+rVV10 relaxations in our DFT code, with searches for lower electronic states, 27 runs (80 to 81 atoms): 65 to 365 s each on 16 vCPUs (AMD EPYC, Intel Xeon).", "a search for resting places and paths, by the learned potential PET-MAD-S 1.6 (81 atoms): 211 s on 8 vCPUs (AMD EPYC).", "r²SCAN+rVV10 climbing elastic band in our DFT code, with a search for lower electronic states at its top, 2 runs (81 atoms): 677 to 1,031 s each on 16 vCPUs (AMD EPYC).", "single points in our DFT code, with searches for lower electronic states, by r²SCAN+rVV10, rev-vdW-DF2, RPBE, 4 runs (1 to 81 atoms): 47 to 1,558 s each on 16 vCPUs (AMD EPYC).", "HSE06+rVV10 single point in our DFT code, started from r²SCAN+rVV10's, with searches for lower electronic states, 4 runs (1 to 81 atoms): 10 to 66 s each on one H200.", "single points in our DFT code, with searches for lower electronic states, by r²SCAN+rVV10 (80 atoms): 103 s on 16 vCPUs (AMD EPYC).", "r²SCAN+rVV10 relaxation of the solid metal in our DFT code (1 atoms): 17 s on 8 vCPUs (AMD EPYC)."]}